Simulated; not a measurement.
{"material": "amorphous SiO₂/largely crystalline HfO₂ with an oxide layer of 75% Lu and 25% Be", "family": "dipole layers between amorphous silica and largely crystalline hafnia", "design": {"dopant": "Lu", "codopant": "Be", "share": 25}, "added_cations_1e14_per_cm2": {"Be": 1.81, "Lu": 5.44}, "method": "Learned potentials made this structure. NEP89 quenched the two films, and PET-MAD relaxed them, and then, with every mass set to 25 u, melted the middle of the stack at 5000 K, held it at 3200 K for 4.5 ps, cooled it to 1400 K in 9 ps and then to 100 K, and relaxed it. r²SCAN at 500 eV (PAW, Γ point, dipole correction) then relaxed it for up to 12 steps, towards 0.12 eV/Å. Atoms tagged 0 stayed where the potentials put them, and those tagged 2 moved as one body. The undoped stacks' and crystalline oxides' values were calculated beforehand in the DFT code, with the same PAW files. A threshold shift is the vacuum step of a blank, which is the same stack with a layer of HfO₂, less this stack's.", "check_against_measurements": "This method missed its check: for six elements, differences between mean shifts were 0.32 V off, where 0.25 was allowed and predicting no change gives 0.44. That supports a large change's direction, and not its size. The other quantities are unchecked. No measured shift was compared for Be. No measured shift was compared for Lu.", "limits": "There is no silicon channel, gate metal or fixed charge, and the layer was put at the interface by hand. The potentials have no explicit long-range electrostatics. PET-MAD's energies favour large dipoles more than r²SCAN's do, so it probably exaggerates differences between layers. The slab's free faces can set its gap. The melt's height is fixed by an assumed volume for each oxide, which the added thickness mostly repeats.", "note": "This is one small glass. Its step scatters from glass to glass by 0.6 to 1.2 V, depending on the layer, so only the mean of many is a prediction. A state's shares are as the DFT code divides it among the atoms, and another division would give other shares.", "zero_of_the_shifts": "The blank only adds HfO₂ to HfO₂, which should shift nothing, yet its vacuum step lies 0.26 ± 0.05 V from that of the stack with no layer, for an unknown cause. So the zero of these shifts is unsure by about that much, and those from the blank were mostly more negative than the measured ones. This layer's mean shift is negative from the blank and positive from the stack with no layer, so the calculation doesn't show which way it moves a threshold.", "threshold_shift_of_all_cells_V": {"mean": -0.246, "standard_error": 0.077, "cells": 128, "mean_from_the_stack_with_no_layer": 0.019}, "r2SCAN": {"vacuum_step_hafnia_less_silica_eV": -1.005, "slab_gap_eV": 3.932, "highest_filled_state_shares": {"O": 0.96, "Si": 0.0, "Hf": 0.04, "Lu": 0.0, "Be": 0.0}, "lowest_empty_state_shares": {"O": 0.57, "Si": 0.06, "Hf": 0.23, "Lu": 0.13, "Be": 0.01}, "threshold_shift_V": -0.817, "largest_force_left_eV_per_angstrom": 0.106, "dopants": {"Be": {"effective_coordination_number": 3.13, "oxygen_bond_angstrom": 1.589, "share_of_its_oxygens_on_Si": 0.71, "share_of_its_oxygens_on_Hf": 0.43}, "Lu": {"effective_coordination_number": 4.99, "oxygen_bond_angstrom": 2.195, "share_of_its_oxygens_on_Si": 0.68, "share_of_its_oxygens_on_Hf": 0.6}}, "Si_O_Si_bridges": 35, "oxygens_on_one_Si": 26, "O_O_bonds": 0}, "structure_from_the_learned_potentials": {"cell_angstrom": [10.5, 10.5, 29.0], "elements": "O O Si O O O O O O Si Si Si Si O O Si O Si O O O Si Si O O Si O O Si O O O O Si O Si Si O O Si O O O O O O O O Si O O O Si O O O O Si Si Si Si O Si Si O O O O O Si O O Hf O O Hf O Hf Hf O O O Hf Hf O O Hf O Hf O Hf O O O Hf O Hf O O O O O Hf O O O O O O O O O O O O O O O O Hf O O Hf Hf O O O Hf O O Hf Hf O O O Hf O O Hf Hf O Hf Hf Hf O O O Lu Lu O O O Lu Lu Lu O Be Lu O O Be O O", "tags": "1100100101001000111011101110101010011110011010010110010101100001001110102121212121212111222222121111122122221112111121111112112222112222122121221111111111111111111", "positions_angstrom": [[0.67, 2.286, 13.054], [4.463, 8.756, 10.018], [0.344, 5.976, 6.345], [9.718, 9.804, 5.533], [4.922, 4.5, 10.761], [4.152, 6.838, 8.032], [7.251, 0.693, 5.418], [9.251, 2.036, 9.369], [0.529, 8.757, 7.652], [9.077, 9.94, 11.404], [0.458, 9.596, 9.024], [3.5, 6.407, 6.605], [5.028, 4.653, 12.385], [6.832, 5.11, 6.895], [0.654, 3.058, 8.076], [5.507, 4.121, 6.763], [6.894, 10.428, 9.894], [10.402, 6.231, 12.161], [7.976, 5.395, 9.341], [6.113, 8.684, 8.037], [1.258, 2.399, 10.554], [5.286, 3.185, 9.832], [8.307, 2.242, 10.6], [4.323, 5.068, 6.148], [10.346, 5.078, 16.001], [1.142, 8.644, 11.512], [5.944, 9.552, 17.452], [5.189, 3.599, 8.271], [0.378, 2.081, 9.287], [5.562, 2.706, 5.891], [9.007, 3.542, 11.394], [8.28, 10.356, 7.621], [10.485, 9.596, 12.224], [6.818, 10.139, 8.304], [4.544, 0.043, 5.501], [2.796, 9.595, 13.654], [2.521, 1.3, 18.525], [7.92, 9.437, 12.493], [2.215, 8.409, 12.696], [5.759, 1.071, 6.055], [3.595, 9.379, 7.652], [2.303, 3.713, 16.033], [4.313, 1.954, 10.352], [9.48, 6.137, 7.274], [8.526, 0.07, 17.616], [8.721, 3.647, 7.625], [3.735, 7.748, 5.643], [1.629, 9.296, 10.124], [0.486, 8.895, 6.018], [9.532, 9.398, 9.929], [0.676, 4.791, 12.093], [1.92, 6.02, 6.822], [4.563, 8.34, 8.456], [9.428, 3.991, 13.888], [1.916, 9.595, 5.573], [4.329, 5.945, 13.043], [0.292, 7.362, 5.448], [1.483, 5.102, 16.196], [7.273, 0.059, 13.554], [8.717, 0.44, 6.149], [3.476, 9.358, 6.023], [0.119, 4.393, 5.866], [10.071, 3.192, 6.86], [10.253, 3.541, 12.589], [9.642, 1.796, 6.148], [0.574, 0.648, 8.648], [4.437, 3.229, 12.986], [3.349, 0.25, 12.647], [1.616, 10.131, 14.631], [8.234, 5.179, 7.762], [0.609, 7.185, 11.093], [5.866, 0.78, 7.651], [6.587, 5.844, 22.056], [6.357, 6.598, 15.004], [4.838, 6.958, 21.765], [7.949, 9.022, 16.441], [6.586, 4.471, 23.528], [4.059, 3.112, 16.768], [1.34, 3.181, 23.156], [1.405, 5.518, 17.786], [3.089, 4.472, 23.527], [9.404, 9.725, 15.206], [8.338, 8.431, 23.152], [4.888, 9.89, 19.285], [1.341, 9.686, 21.569], [8.774, 7.24, 15.874], [8.371, 9.725, 19.491], [9.818, 2.433, 16.186], [3.087, 5.844, 22.053], [3.087, 9.721, 23.528], [10.088, 0.598, 22.052], [10.088, 4.474, 23.528], [3.088, 2.031, 23.582], [6.588, 7.28, 23.581], [6.455, 5.246, 16.6], [1.339, 4.435, 21.572], [8.331, 4.335, 19.478], [5.244, 1.894, 15.548], [2.692, 2.941, 18.7], [4.863, 6.552, 17.065], [8.756, 1.03, 11.579], [8.336, 4.436, 21.573], [8.338, 3.18, 23.155], [10.069, 5.754, 19.727], [10.088, 2.032, 23.58], [3.087, 7.28, 23.578], [4.838, 1.709, 21.765], [10.088, 7.283, 23.58], [6.725, 9.712, 14.856], [8.809, 6.035, 11.831], [6.025, 0.854, 12.876], [8.336, 9.685, 21.568], [10.258, 6.837, 13.633], [9.822, 0.472, 19.871], [6.621, 0.133, 19.91], [7.925, 2.65, 18.668], [8.337, 6.96, 21.764], [3.073, 5.604, 19.928], [6.617, 5.638, 19.907], [6.332, 2.82, 14.134], [4.58, 8.035, 19.312], [3.896, 8.777, 14.612], [9.674, 1.717, 18.132], [6.588, 0.595, 22.055], [1.112, 0.98, 17.894], [3.156, 0.46, 19.788], [10.087, 9.724, 23.521], [1.339, 8.431, 23.152], [4.838, 9.682, 21.571], [1.339, 1.712, 21.765], [9.852, 6.6, 17.709], [1.418, 4.44, 19.477], [4.839, 4.433, 21.57], [6.589, 2.03, 23.581], [6.588, 9.722, 23.527], [4.838, 8.428, 23.154], [3.772, 0.996, 17.44], [8.338, 1.711, 21.764], [3.088, 0.595, 22.056], [4.29, 6.58, 14.938], [1.338, 6.96, 21.763], [4.808, 6.096, 19.122], [10.087, 5.846, 22.056], [4.839, 3.18, 23.154], [7.596, 4.029, 15.392], [4.932, 4.417, 15.372], [8.044, 1.407, 14.134], [8.194, 5.912, 14.018], [10.27, 1.066, 14.674], [6.592, 4.51, 12.9], [5.222, 4.201, 17.96], [10.299, 3.288, 19.262], [0.407, 8.224, 15.125], [4.896, 10.315, 15.881], [2.741, 2.211, 11.993], [2.269, 6.267, 15.35], [9.364, 3.796, 15.515], [5.092, 10.493, 10.962], [8.14, 5.327, 17.73], [8.461, 8.066, 18.371], [8.42, 5.072, 10.706], [6.802, 2.7, 10.308], [0.537, 7.993, 17.131]]}, "structure_after_r2SCAN": {"cell_angstrom": [10.5, 10.5, 29.0], "elements": "O O Si O O O O O O Si Si Si Si O O Si O Si O O O Si Si O O Si O O Si O O O O Si O Si Si O O Si O O O O O O O O Si O O O Si O O O O Si Si Si Si O Si Si O O O O O Si O O Hf O O Hf O Hf Hf O O O Hf Hf O O Hf O Hf O Hf O O O Hf O Hf O O O O O Hf O O O O O O O O O O O O O O O O Hf O O Hf Hf O O O Hf O O Hf Hf O O O Hf O O Hf Hf O Hf Hf Hf O O O Lu Lu O O O Lu Lu Lu O Be Lu O O Be O O", "tags": "1100100101001000111011101110101010011110011010010110010101100001001110102121212121212111222222121111122122221112111121111112112222112222122121221111111111111111111", "positions_angstrom": [[0.618, 2.228, 13.057], [4.448, 8.736, 10.015], [0.344, 5.976, 6.345], [9.718, 9.804, 5.533], [4.883, 4.459, 10.771], [4.152, 6.838, 8.032], [7.251, 0.693, 5.418], [9.213, 2.004, 9.34], [0.529, 8.757, 7.652], [9.012, 9.93, 11.373], [0.458, 9.596, 9.024], [3.5, 6.407, 6.605], [4.956, 4.57, 12.398], [6.832, 5.11, 6.895], [0.654, 3.058, 8.076], [5.507, 4.121, 6.763], [6.883, 10.421, 9.896], [10.276, 6.193, 12.188], [7.974, 5.388, 9.338], [6.113, 8.684, 8.037], [1.182, 2.408, 10.565], [5.246, 3.157, 9.826], [8.27, 2.218, 10.573], [4.323, 5.068, 6.148], [10.181, 4.933, 15.946], [1.032, 8.587, 11.504], [5.761, 9.357, 17.436], [5.189, 3.599, 8.271], [0.339, 2.078, 9.278], [5.562, 2.706, 5.891], [8.972, 3.514, 11.357], [8.28, 10.356, 7.621], [10.413, 9.587, 12.213], [6.818, 10.139, 8.304], [4.544, 0.043, 5.501], [2.704, 9.469, 13.638], [2.329, 1.095, 18.48], [7.851, 9.404, 12.45], [2.106, 8.306, 12.673], [5.759, 1.071, 6.055], [3.595, 9.379, 7.652], [2.139, 3.543, 15.954], [4.27, 1.922, 10.328], [9.48, 6.137, 7.274], [8.29, -0.078, 17.637], [8.721, 3.647, 7.625], [3.735, 7.748, 5.643], [1.59, 9.238, 10.139], [0.486, 8.895, 6.018], [9.511, 9.405, 9.906], [0.572, 4.765, 12.155], [1.92, 6.02, 6.822], [4.563, 8.34, 8.456], [9.288, 3.821, 13.878], [1.916, 9.595, 5.573], [4.254, 5.85, 13.07], [0.292, 7.362, 5.448], [1.317, 4.929, 16.156], [7.187, -0.042, 13.552], [8.717, 0.44, 6.149], [3.476, 9.358, 6.023], [0.119, 4.393, 5.866], [10.071, 3.192, 6.86], [10.179, 3.472, 12.59], [9.642, 1.796, 6.148], [0.574, 0.648, 8.648], [4.342, 3.138, 12.962], [3.271, 0.146, 12.664], [1.541, 10.014, 14.632], [8.234, 5.179, 7.762], [0.44, 7.151, 11.091], [5.866, 0.78, 7.651], [6.378, 5.616, 22.046], [6.256, 6.446, 15.105], [4.629, 6.73, 21.755], [7.826, 8.88, 16.422], [6.376, 4.243, 23.518], [3.877, 2.934, 16.736], [1.13, 2.952, 23.146], [1.231, 5.273, 17.759], [2.88, 4.243, 23.517], [9.326, 9.629, 15.277], [8.129, 8.203, 23.142], [4.691, 9.668, 19.27], [1.131, 9.458, 21.559], [8.71, 7.136, 15.87], [8.171, 9.542, 19.489], [9.686, 2.283, 16.197], [2.877, 5.616, 22.043], [2.878, 9.493, 23.518], [9.879, 0.37, 22.042], [9.878, 4.246, 23.518], [2.879, 1.802, 23.572], [6.379, 7.052, 23.571], [6.296, 5.045, 16.643], [1.13, 4.207, 21.562], [8.16, 4.161, 19.467], [5.103, 1.748, 15.53], [2.485, 2.738, 18.658], [4.66, 6.335, 17.086], [8.716, 1.021, 11.572], [8.127, 4.208, 21.563], [8.129, 2.952, 23.145], [9.9, 5.555, 19.718], [9.879, 1.804, 23.57], [2.878, 7.052, 23.568], [4.629, 1.481, 21.755], [9.879, 7.055, 23.57], [6.624, 9.584, 14.825], [8.685, 5.964, 11.881], [5.944, 0.777, 12.885], [8.127, 9.457, 21.558], [10.151, 6.792, 13.659], [9.612, 0.287, 19.867], [6.408, -0.077, 19.904], [7.727, 2.51, 18.608], [8.128, 6.732, 21.754], [2.854, 5.396, 19.925], [6.421, 5.423, 19.894], [6.216, 2.697, 14.15], [4.432, 7.81, 19.307], [3.784, 8.631, 14.597], [9.475, 1.539, 18.125], [6.378, 0.367, 22.045], [0.908, 0.773, 17.87], [2.961, 0.256, 19.743], [9.878, 9.496, 23.511], [1.13, 8.202, 23.142], [4.628, 9.454, 21.561], [1.13, 1.484, 21.755], [9.718, 6.446, 17.714], [1.22, 4.224, 19.464], [4.63, 4.205, 21.56], [6.379, 1.802, 23.571], [6.379, 9.493, 23.517], [4.629, 8.2, 23.144], [3.56, 0.821, 17.369], [8.128, 1.483, 21.754], [2.878, 0.367, 22.046], [4.166, 6.418, 14.988], [1.128, 6.732, 21.753], [4.601, 5.865, 19.138], [9.878, 5.618, 22.046], [4.63, 2.951, 23.144], [7.473, 3.861, 15.426], [4.79, 4.255, 15.362], [7.964, 1.279, 14.149], [8.12, 5.774, 14.097], [10.178, 0.96, 14.658], [6.502, 4.399, 12.95], [5.02, 3.992, 17.956], [10.092, 3.076, 19.296], [0.339, 8.116, 15.188], [4.759, 10.166, 15.866], [2.658, 2.118, 11.995], [2.133, 6.114, 15.36], [9.21, 3.624, 15.514], [5.062, 10.469, 10.96], [7.993, 5.188, 17.728], [8.337, 7.91, 18.352], [8.354, 5.031, 10.714], [6.765, 2.679, 10.293], [0.46, 7.807, 17.186]]}, "run_times": ["melt and quench of 2 cells with the learned potential PET-MAD, 64 runs (163 atoms): 2,660 to 5,688 s each on 4 vCPUs (AMD EPYC, Intel Xeon).", "r²SCAN relaxation, 128 runs (163 atoms): 134 to 571 s each on 16 vCPUs (AMD EPYC, Intel Xeon).", "HSE06 single point, 4 runs (163 atoms): 427 to 854 s each on 16 vCPUs (AMD EPYC, Intel Xeon)."]}